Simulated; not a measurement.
{"formula": "YMgCu4", "space_group": "F-43m", "property": "surface energy and work function", "of": {"face": "(1 0 0)", "termination": "half a plane of Mg, with 2 Cu at 0.91 Å beneath it as cut"}, "method": {"name": "r²SCAN on a slab", "program": "dft", "known_error": "In our r²SCAN tests, work functions were 0.2 eV too low on average and up to 0.7 (37 faces of 16 crystals), and five elements' mean surface energies within 21% of measurement; compounds' are untested."}, "notes": ["The surface stress is rough: in our test on one face of a metal, it went from 0.8 to 1.9 N/m with the mesh and the thickness.", "The cut leaves half of one plane on each side, and a face that ends in a whole plane can have very different values.", "The cut breaks 23.3 Mg–Cu (2.97 Å), 15.6 Cu–Cu (2.56 Å), 15.6 Y–Cu (2.98 Å) and 7.8 Y–Mg (3.10 Å) bonds per nm², for the two new faces together.", "The slab is bare and stoichiometric. A learned potential (PET-OMat) chose its cut and starting positions, from which r²SCAN relaxed it. A reconstruction may have been missed, and no other thickness was tried."], "structure": {"cell": {"a": 7.169}, "sites": [["Y", "4a", 0, 0, 0], ["Mg", "4c", 0.25, 0.25, 0.25], ["Cu", "16e", 0.6236, 0.6236, 0.6236]], "relaxed_in": "r²SCAN", "starting_structure": "a calculated one from the Materials Project", "slab": {"atoms": 48, "thickness_A": 14.3, "surface_cell": {"a": 7.17, "b": 7.17, "gamma": 90.0}}}, "values": {"surface_energy_J_per_m2": 1.46, "work_function_eV": 3.84, "tensile_surface_stress_averaged_over_directions_N_per_m": 0.9, "outer_atoms_move_out_from_slab_middle_A": {"Mg": -0.14}}, "ground_state": {"method": "r²SCAN", "program": "dft", "energy_above_hull_meV_per_atom": 0, "magnetic_order": "none"}, "notes_on_the_results": {"notes": ["Another cut of this face gives 1.51 J/m², as the mean of its two sides."]}, "run_times": {"this_property": ["The learned potential PET-OMat, first guess at the structure, which DFT may not use (6 atoms): 10 s on 4 vCPUs (AMD EPYC).", "The learned potential PET-OMat, screening and relaxations of candidate slabs, 4 runs (at most 112 atoms): from 34 s (1 face) to 2.6 min (7 faces) on 16 vCPUs, summing to 4.5 min.", "r²SCAN relaxation in a fixed cell, 6 runs (cell with vacuum): from 21 s (24 atoms, 64 k-points, 4 steps) to 2.8 min (48 atoms, 40 k-points, 4 steps) on 16 vCPUs (AMD EPYC), summing to 7.4 min.", "r²SCAN single point, 8 runs: from 28 s (24 atoms, 121 k-points, cell with vacuum) to 2.9 min (48 atoms, 77 k-points, cell with vacuum) on 16 vCPUs (AMD EPYC), summing to 9.2 min.", "r²SCAN single point, 3 runs (6 atoms): from 76 s (1,936 k-points) to 2.4 min (2,288 k-points) on 4 vCPUs (AMD EPYC), summing to 5.0 min.", "Together these used 6.0 vCPU-hours.", "These runs were for 6 cuts of its faces together."]}}